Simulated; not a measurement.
{"material": "amorphous Ge₂₈As₂₇Te₂₆S₁₉", "nominal_atomic_percent": {"As": 27.0, "Ge": 28.0, "S": 19.0, "Te": 26.0}, "how_its_cells_were_made": "A learned potential (a NEP) cooled 6 melts of about 100 atoms (starting temperature 1200 K) at 0.7 K/ps, under 0.3 GPa, and another, PET-MAD, annealed them. VASP, in r²SCAN+rVV10 without spin, then relaxed each glass's atoms and volume at 0 K. The melts were cooled under a load, which was chosen to bring six trial glasses near their measured densities. So fast a quench leaves more disorder than a real glass has, and the composition may really crystallise or unmix.", "cell": "Number 4 of 6. One cell's values scatter about the glass's.", "atoms_in_the_cell": {"As": 28, "Ge": 29, "S": 20, "Te": 27}, "structure": {"method": "A learned potential's quench, last relaxed in r²SCAN+rVV10 by our DFT code.", "cubic_cell_side_angstrom": 14.468, "positions_angstrom": {"As": [[2.26, 8.68, 12.67], [10.09, 12.53, 13.32], [8.11, 1.62, 3.41], [1.1, 12.07, 4.03], [13.52, 9.23, 4.96], [8.5, 10.49, 6.03], [1.93, 3.72, 3.85], [1.83, 12.63, 14.4], [2.39, 4.09, 9.85], [7.55, 8.73, 7.49], [8.81, 11.36, 11.54], [7.33, 3.69, 4.51], [4.46, 4.11, 6.54], [2.25, 3.5, 7.5], [1.47, 9.62, 4.49], [7.96, 5.81, 0.94], [8.51, 0.3, 5.64], [9.96, 9.3, 2.82], [2.9, 0.68, 2.5], [7.64, 8.33, 5.06], [1.49, 0.62, 0.44], [4.81, 14.38, 1.15], [9.52, 8.53, 13.18], [13.59, 8.46, 7.36], [3.81, 3.02, 2.44], [2.19, 10.26, 6.77], [5.33, 9.07, 4.37], [11.89, 10.32, 1.65]], "Ge": [[0.71, 1.22, 10.75], [8.69, 8.19, 0.99], [13.51, 1.67, 3.44], [11.16, 10.33, 13.76], [5.06, 2.72, 4.59], [5.47, 1.36, 11.16], [4.24, 7.69, 11.56], [3.3, 13.02, 12.47], [7.95, 2.49, 6.59], [7.79, 13.25, 10.4], [13.46, 11.69, 5.35], [9.92, 8.18, 7.53], [4.74, 11.27, 10.57], [9.83, 4.23, 9.38], [1.01, 4.94, 14.06], [1.23, 5.54, 6.46], [6.35, 14.39, 3.05], [4.39, 5.99, 0.17], [11.79, 14.33, 12.58], [12.91, 0.1, 6.97], [12.13, 1.8, 14.28], [12.45, 6.28, 7.08], [13.24, 7.92, 13.45], [5.96, 2.85, 8.03], [9.45, 2.28, 1.28], [10.95, 0.34, 5.43], [8.03, 10.9, 2.37], [10.92, 1.05, 10.52], [6.24, 4.49, 9.83]], "S": [[10.41, 6.44, 6.21], [6.87, 9.55, 0.99], [11.46, 2.13, 4.14], [10.7, 9.95, 6.37], [5.2, 0.53, 5.06], [13.33, 12.43, 7.49], [9.94, 3.22, 7.4], [9.83, 2.91, 11.19], [5.17, 11.77, 12.7], [5.97, 3.45, 11.78], [12.98, 9.94, 12.51], [2.65, 12.07, 10.49], [3.57, 0.81, 12.28], [1.07, 7.38, 7.76], [7.16, 0.18, 12.03], [13.63, 4.9, 5.82], [8.17, 5.72, 9.71], [3.2, 4.32, 13.71], [5.25, 9.15, 10.19], [5.04, 1.07, 9.0]], "Te": [[12.99, 1.82, 8.99], [13.54, 14.39, 1.41], [9.38, 14.43, 8.73], [14.04, 13.43, 11.64], [11.14, 6.47, 13.09], [6.16, 11.65, 4.12], [3.98, 6.05, 9.45], [14.03, 2.98, 12.61], [6.95, 2.45, 0.49], [5.74, 5.93, 2.41], [0.57, 6.81, 11.85], [9.92, 4.81, 2.24], [12.2, 5.36, 9.53], [2.76, 7.97, 0.65], [0.45, 0.86, 5.45], [4.46, 9.01, 6.81], [6.2, 12.18, 8.66], [2.46, 6.24, 4.22], [3.81, 11.92, 1.5], [2.98, 12.56, 5.79], [10.5, 11.15, 9.6], [11.36, 12.66, 4.04], [8.44, 13.27, 1.44], [14.35, 3.82, 2.22], [13.56, 8.29, 1.58], [6.18, 6.79, 12.95], [11.05, 8.4, 9.86]]}}, "density": {"method": "The volume that VASP's r²SCAN+rVV10 gave after the learned potential's quench.", "known_error": "It was about 4% under the measured density in 32 chalcogenide glasses and films.", "g_per_cm3": 4.55}, "thermal_conductivity": {"method": "Calculated by the harmonic theory of Allen and Feldman, in r²SCAN+rVV10 without spin, by our plane-wave PAW DFT code. That relaxed the cell's atoms again at its volume, to 0.003 eV/Å, and found its force constants by perturbation theory, at 300 eV and Γ. They were interpolated to 4×4×4 wavevectors, with the long-ranged forces of the Born charges. A mode's diffusivity sums its couplings to the others by the heat flux, and we gave that sum's delta function a Gaussian's standard deviation of 0.43 meV, which is four spacings of the lower half of the modes. The modes have Bose–Einstein statistics, and the structure is frozen at every temperature. Anharmonicity, the long free paths of sound waves, any electrons' heat and a film's interfaces are left out.", "known_error": "It usually reads low, and it failed its check on changes. For about 35 chalcogenide glasses and films at room temperature, it gave a median of about 0.75 of the measured value, and 0.6 to 1.15 for eight in ten. Most bulk selenides read about 0.7, as did Ge₂Sb₂Te₅, the best-measured film, while one laboratory's films and two Te-rich glasses mostly read high. It followed the changes among bulk Ge–Ga–Se glasses, but among like tellurides it did worse than assuming none. Other temperatures are unchecked, and many such glasses soften or crystallise below 600 K.", "at_300_k_w_per_m_k": 0.15, "along_x_y_and_z_at_300_k_w_per_m_k": [0.16, 0.155, 0.135], "by_temperature_w_per_m_k": {"100 K": 0.136, "150 K": 0.144, "200 K": 0.148, "250 K": 0.149, "300 K": 0.15, "400 K": 0.151, "500 K": 0.152, "600 K": 0.152}}, "dielectric_response": {"method": "Perturbation theory in r²SCAN+rVV10 by our DFT code, on one shifted k-point, with the ions' part from the harmonic modes at Γ. One soft mode can dominate that part in a cell.", "known_error": "These weren't checked against measurements, and defect levels in a quenched cell's gap can inflate them. In 99 chalcogenide cells the electronic constant was a median 6% above that of a method in VASP, and the static one 9%. In this cell, the program warned that the k-points may be too few for this response.", "electronic_dielectric_constant": 12.4, "static_dielectric_constant": 18.3, "mean_born_charges_e": {"As": 0.1, "Ge": 2.07, "S": -1.89, "Te": -0.93}}, "run_times": ["r²SCAN+rVV10 relaxation, perturbation theory with a field and Allen–Feldman sums in our DFT code (104 atoms): 1,083 s on 16 vCPUs (AMD EPYC)."]}